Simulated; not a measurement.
{"material": "amorphous Al₆₉Zn₁₈Si₁₃ oxide", "family": "silicate glasses and oxynitrides", "design": {"base": "Al", "second": "Si", "second_percent": 13, "third": "Zn", "third_percent": 18, "fourth": null, "fourth_percent": 0, "nitrogen": 0}, "nominal_atomic_percent": {"Al": 27.88, "O": 59.6, "Si": 5.25, "Zn": 7.27}, "method": "One cell of this glass, which learned potentials quenched from the melt and DFT then relaxed. One cell's values scatter about the glass's. Springs kept the hot anions from pairing. So fast a quench leaves more disorder than a real glass has, and the composition may really crystallise or unmix. VASP then calculated the cells in r²SCAN+rVV10 at one k-point, without spin. A cell counts as relaxed if no force is over 0.15 eV/Å. A learned potential proposes how the ions follow a strain or a field, and directions in which it slides are pinned. That can leave one cell's modulus a fifth too high. The moduli are Voigt's averages, an upper bound. Neighbours are counted within 1.32 times the cation's usual distance to its three nearest anions, and their means are over the cations. The mean bond length averages each kind of bond's median. The formation energy is from the elements' crystals and molecules, whose runs had their own cutoff and k-meshes, with no correction. The electrons' responses are plain r²SCAN's. The spectrum is of independent electrons on a finer mesh, with the empty bands raised by HSE06's shift. Tauc's line is fitted where α is 30,000 to 200,000 per cm, and no gap is given where it ends well below the cells' lowest transitions. The index is at 633 nm, from ε∞ in a finite field, with that spectrum's dispersion.", "check_against_measurements": {"summary": "Against measurements on dense films and bulk glasses of oxides and oxynitrides, this method's mean error, and its root-mean-square error in a change, were: density 1% low and 5% (45 cases); Young's modulus 18% low and 21% (29 cases); index 1% high and 3% (34 cases); dielectric constant κ 3% low and 37% (76 cases); Tauc gap 13% low and 23% (31 cases, and 1 with no value). Over amorphous materials of all sorts, they were 1% high and 2% for 50 bond lengths, and 1% high and 13% for 53 coordination numbers. No formation energy or thermal conductivity was compared.", "properties": {"density": {"bar": "met", "least_change_taken_as_resolved": "12%"}, "Young's modulus": {"bar": "missed, with an error in a change of 21% (23% among films), against a bar of 11% and 64% for predicting no change", "least_change_taken_as_resolved": "26%"}, "refractive index": {"bar": "missed, with an error in a change of 4.1% among films, against a bar of 3.5% and 19% for predicting no change", "least_change_taken_as_resolved": "7%"}, "dielectric constant κ": {"bar": "missed, with an error in a change of 37% (45% among films), against a bar of 15% and 90% for predicting no change", "least_change_taken_as_resolved": "57%"}, "Tauc gap": {"bar": "missed, with an error in a change of 23%, against a bar of 9% and 39% for predicting no change", "least_change_taken_as_resolved": "26%"}, "mean bond length": {"bar": "missed, with an error in a change of 2.7% among films, against a bar of 2% and 22% for predicting no change", "least_change_taken_as_resolved": "4%"}, "mean coordination number": {"bar": "missed, with an error in a change of 13% (15% among films), against a bar of 10% and 69% for predicting no change", "least_change_taken_as_resolved": "17%"}}}, "atoms_in_the_cell": {"Al": 28, "O": 59, "Si": 5, "Zn": 7}, "density_g_per_cm3": 3.345, "youngs_modulus_gpa": 130.186, "mean_coordination": 4.4, "mean_bond_length_angstrom": 1.811, "formation_energy_ev_per_atom": -2.941, "static_dielectric_constant": 8.371, "refractive_index": 1.674, "tauc_gap_ev": 4.658, "bulk_modulus_gpa": 103.177, "shear_modulus_gpa": 50.471, "electronic_dielectric_constant": 2.758, "hse06_gap_between_levels_at_gamma_ev": 4.77, "failures": [], "structure_from_the_learned_potential": {"cubic_cell_side_angstrom": 10.465, "positions_angstrom": {"Al": [[5.32, 7.782, 1.189], [3.926, 9.712, 0.025], [8.897, 7.134, 3.971], [7.403, 9.793, 2.516], [9.622, 1.496, 2.15], [4.327, 6.064, 5.68], [9.209, 4.296, 0.179], [2.266, 7.979, 2.028], [3.476, 9.832, 7.17], [2.307, 8.429, 5.085], [4.473, 3.179, 4.131], [5.758, 7.637, 8.757], [0.272, 6.546, 9.291], [1.856, 2.579, 3.444], [9.616, 8.842, 1.145], [5.977, 5.201, 0.658], [5.985, 5.546, 3.707], [7.091, 10.008, 9.67], [1.774, 2.228, 6.118], [9.746, 1.254, 9.673], [10.064, 3.91, 7.589], [1.338, 0.475, 1.001], [6.007, 4.774, 7.485], [10.358, 0.112, 4.623], [2.686, 7.225, 7.629], [4.875, 8.745, 4.179], [2.474, 1.241, 8.83], [6.965, 2.94, 10.058]], "O": [[1.06, 9.248, 1.621], [10.045, 4.838, 9.117], [0.911, 1.807, 2.135], [10.207, 4.818, 1.431], [6.483, 4.554, 5.812], [3.489, 2.596, 2.771], [8.697, 0.2, 8.717], [1.261, 3.786, 6.955], [5.511, 7.153, 4.91], [8.651, 8.344, 2.725], [5.345, 1.948, 5.022], [4.359, 4.986, 4.304], [5.428, 3.531, 0.468], [3.582, 8.245, 0.916], [5.46, 6.606, 10.191], [6.429, 3.401, 8.4], [10.188, 7.142, 7.743], [7.329, 1.199, 6.607], [6.754, 1.009, 2.833], [5.798, 8.87, 2.608], [2.609, 6.625, 5.828], [2.277, 0.952, 7.117], [6.93, 8.881, 8.208], [7.874, 9.495, 0.748], [3.423, 2.698, 9.026], [9.876, 0.371, 0.772], [4.283, 7.945, 7.779], [9.05, 4.692, 6.361], [3.277, 10.142, 8.955], [10.419, 6.369, 3.726], [0.894, 1.585, 4.725], [1.034, 1.265, 9.756], [1.941, 8.705, 7.03], [2.88, 3.079, 5.09], [9.191, 0.328, 3.362], [8.817, 2.663, 10.046], [7.83, 5.603, 4.041], [9.6, 10.414, 6.237], [8.151, 2.908, 4.548], [3.18, 8.129, 3.533], [5.559, 9.09, 10.248], [6.227, 9.82, 5.058], [6.706, 6.333, 7.855], [4.292, 5.158, 7.223], [7.545, 4.713, 0.12], [2.006, 6.158, 8.829], [9.693, 2.185, 7.616], [3.154, 0.609, 0.841], [6.103, 3.664, 3.178], [0.725, 9.045, 4.704], [8.598, 7.737, 5.604], [3.729, 9.442, 5.432], [6.392, 1.203, 9.874], [8.438, 2.766, 2.047], [5.764, 6.218, 2.098], [1.22, 4.242, 3.507], [1.799, 6.333, 1.876], [10.069, 7.561, 0.045], [4.97, 0.465, 7.163]], "Si": [[7.277, 2.503, 3.161], [8.763, 0.902, 7.222], [5.926, 0.76, 5.869], [7.959, 4.375, 5.19], [0.645, 5.474, 2.562]], "Zn": [[10.375, 8.588, 6.551], [2.815, 4.401, 8.363], [1.862, 4.891, 5.203], [7.006, 8.552, 6.298], [5.179, 1.894, 8.447], [4.14, 2.298, 1.031], [8.487, 6.551, 7.273]]}}, "structure_relaxed_by_dft": {"cubic_cell_side_angstrom": 10.448, "positions_angstrom": {"Al": [[5.308, 7.764, 1.179], [3.92, 9.692, 0.026], [8.885, 7.129, 3.968], [7.376, 9.777, 2.51], [9.6, 1.493, 2.145], [4.332, 6.063, 5.684], [9.199, 4.287, 0.176], [2.261, 7.95, 2.027], [3.472, 9.822, 7.154], [2.3, 8.422, 5.078], [4.462, 3.18, 4.115], [5.745, 7.639, 8.743], [0.275, 6.534, 9.288], [1.851, 2.569, 3.443], [9.587, 8.83, 1.15], [5.964, 5.193, 0.651], [5.973, 5.541, 3.699], [7.08, 9.988, 9.647], [1.77, 2.228, 6.112], [9.733, 1.242, 9.662], [10.054, 3.908, 7.573], [1.335, 0.459, 1.011], [6.005, 4.766, 7.479], [10.335, 0.108, 4.611], [2.675, 7.225, 7.621], [4.861, 8.741, 4.162], [2.467, 1.236, 8.823], [6.959, 2.93, 10.055]], "O": [[1.053, 9.215, 1.623], [10.031, 4.83, 9.1], [0.906, 1.796, 2.136], [10.206, 4.782, 1.429], [6.472, 4.556, 5.803], [3.477, 2.6, 2.755], [8.684, 0.194, 8.704], [1.269, 3.788, 6.949], [5.51, 7.157, 4.909], [8.625, 8.338, 2.727], [5.344, 1.956, 5.006], [4.35, 4.988, 4.306], [5.422, 3.526, 0.465], [3.571, 8.224, 0.909], [5.453, 6.594, 10.163], [6.437, 3.393, 8.389], [10.192, 7.125, 7.732], [7.321, 1.204, 6.587], [6.725, 1.005, 2.815], [5.773, 8.859, 2.589], [2.611, 6.621, 5.827], [2.282, 0.953, 7.108], [6.923, 8.871, 8.182], [7.853, 9.48, 0.744], [3.42, 2.688, 9.035], [9.858, 0.357, 0.778], [4.278, 7.941, 7.746], [9.045, 4.691, 6.347], [3.274, 10.122, 8.94], [10.406, 6.369, 3.708], [0.89, 1.579, 4.722], [1.033, 1.247, 9.751], [1.935, 8.706, 7.012], [2.881, 3.067, 5.082], [9.158, 0.334, 3.361], [8.808, 2.655, 10.028], [7.818, 5.602, 4.028], [9.589, 10.393, 6.225], [8.138, 2.907, 4.535], [3.176, 8.107, 3.53], [5.548, 9.068, 10.215], [6.22, 9.806, 5.03], [6.692, 6.333, 7.833], [4.289, 5.145, 7.221], [7.539, 4.712, 0.128], [2.011, 6.16, 8.833], [9.685, 2.183, 7.597], [3.146, 0.596, 0.849], [6.087, 3.668, 3.173], [0.72, 9.027, 4.678], [8.581, 7.721, 5.602], [3.72, 9.446, 5.413], [6.387, 1.199, 9.855], [8.416, 2.758, 2.039], [5.751, 6.213, 2.092], [1.202, 4.227, 3.525], [1.826, 6.292, 1.877], [10.046, 7.541, 0.059], [4.968, 0.461, 7.147]], "Si": [[7.253, 2.496, 3.155], [8.751, 0.899, 7.21], [5.922, 0.759, 5.847], [7.95, 4.375, 5.178], [0.652, 5.452, 2.562]], "Zn": [[10.35, 8.575, 6.544], [2.82, 4.399, 8.381], [1.869, 4.889, 5.209], [6.953, 8.498, 6.268], [5.18, 1.894, 8.424], [4.11, 2.308, 1.004], [8.479, 6.553, 7.284]]}}, "run_times": ["melt and quench on the learned potential PET-MAD-S 1.6 (with VASP's single points, to correct its pressure), 6 runs (99 to 102 atoms): 4,097 to 4,565 s each on 4 vCPUs (AMD EPYC).", "r²SCAN+rVV10 relaxation in VASP, 6 runs (99 to 102 atoms): 334 to 810 s each on 16 vCPUs (AMD EPYC, Intel Xeon).", "r²SCAN response to a field in VASP, 4 runs (99 to 102 atoms): 506 to 1,031 s each on 16 vCPUs (Intel Xeon).", "r²SCAN+rVV10 force constants in VASP, 4 runs (99 to 102 atoms): 761 to 1,131 s each on 16 vCPUs (AMD EPYC).", "r²SCAN+rVV10 elastic constants in VASP, 5 runs (99 to 102 atoms): 1,005 to 1,939 s each on 16 vCPUs (AMD EPYC, Intel Xeon).", "HSE06 levels in VASP, 4 runs (99 to 102 atoms): 124 to 178 s each on 16 vCPUs (AMD EPYC).", "r²SCAN optical spectrum in VASP, 4 runs (99 to 102 atoms): 425 to 583 s each on 16 vCPUs (AMD EPYC, Intel Xeon).", "r²SCAN+rVV10 elastic constants in VASP, with no result: 1,765 s on 16 vCPUs (AMD EPYC)."]}